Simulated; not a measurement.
{"formula": "LiNp4O12", "space_group": "P-1", "property": "electric field gradients and quadrupole couplings", "method": {"name": "r²SCAN+U (U = 1 eV on Np)", "program": "dft", "known_error": "In our tests on 74 crystals, none a known magnet or with a U, 83 quadrupole couplings lay typically 10% from the measured ones, but small ones can be far off, and in four salts with nearly degenerate d orbitals Fe's Mössbauer splittings were mostly 1.6 to 3 times too large."}, "notes": ["The gradients are for atoms at rest. Vzz is the tensor's principal value of largest size. A coupling is the size of eQVzz/h, for the isotope's tabulated quadrupole moment Q (Stone, IAEA, INDC(NDS)-0833, 2021). A site's number counts its element's sites in the structure's order.", "Spin–orbit coupling is left out, which can move the gradients at and beside Np. In our tests it moved some heavy elements' by next to nothing, and Bi's in Bi₂Se₃ by over half.", "The gradients are those of the magnetic state, whose order, uneven filling of the orbitals or slight distortion can give a site a gradient or an asymmetry that the structure's symmetry forbids. Where it makes a site's atoms differ, the largest is given. An NQR line leaves out the hyperfine field of that order, which would split it.", "The remaining notes are on the crystal's structure and ground state.", "The ground state's moments on neptunium are the spins alone, without the orbital moments that spin–orbit coupling brings. The real moments on neptunium, and their order, may be quite different, or they may vanish.", "With spin–orbit coupling a gap in r²SCAN+U is usually too narrow, so it needn't be nearer the real one than the gap without.", "r²SCAN+U can choose the wrong magnetic order, or give one to a crystal that really has none.", "With a U, an order of the f orbitals can distort a crystal far more than it really does."], "caution": "Some of these results are doubtful; see the notes after them.", "values": {"sites": {"Li": {"Vzz_1e21_V_per_m2": 0.32, "asymmetry": 0.34, "Vzz_axis": "at 90° to its shortest bond (to O)", "isotope": "7Li", "quadrupole_coupling_size_MHz": 0.305, "highest_NQR_line_MHz": 0.156}, "Np1": {"Vzz_1e21_V_per_m2": null}, "Np2": {"Vzz_1e21_V_per_m2": null}, "Np3": {"Vzz_1e21_V_per_m2": null}, "Np4": {"Vzz_1e21_V_per_m2": null}, "O1": {"Vzz_1e21_V_per_m2": 4.92, "asymmetry": 0.27, "isotope": "17O", "quadrupole_coupling_size_MHz": 3.05, "highest_NQR_line_MHz": 0.901}, "O2": {"Vzz_1e21_V_per_m2": -4.53, "asymmetry": 0.91, "isotope": "17O", "quadrupole_coupling_size_MHz": 2.8, "highest_NQR_line_MHz": 0.753}, "O3": {"Vzz_1e21_V_per_m2": 4.22, "asymmetry": 0.98, "isotope": "17O", "quadrupole_coupling_size_MHz": 2.62, "highest_NQR_line_MHz": 0.694}, "O4": {"Vzz_1e21_V_per_m2": 4.62, "asymmetry": 0.1, "isotope": "17O", "quadrupole_coupling_size_MHz": 2.86, "highest_NQR_line_MHz": 0.856}, "O5": {"Vzz_1e21_V_per_m2": 4.86, "asymmetry": 0.34, "isotope": "17O", "quadrupole_coupling_size_MHz": 3.01, "highest_NQR_line_MHz": 0.882}, "O6": {"Vzz_1e21_V_per_m2": 4.11, "asymmetry": 0.11, "isotope": "17O", "quadrupole_coupling_size_MHz": 2.54, "highest_NQR_line_MHz": 0.761}}}, "structure": {"cell": {"a": 6.897, "b": 6.905, "c": 6.918, "alpha": 108.44, "beta": 107.89, "gamma": 109.07}, "sites": [["Li", "1a", 0, 0, 0], ["Np", "1b", 0, 0, 0.5], ["Np", "1c", 0, 0.5, 0], ["Np", "1d", 0.5, 0, 0], ["Np", "1h", 0.5, 0.5, 0.5], ["O", "2i", 0.0073, 0.2843, 0.6941], ["O", "2i", 0.1689, 0.1631, 0.3721], ["O", "2i", 0.1945, 0.8206, 0.0025], ["O", "2i", 0.2687, 0.5055, 0.1782], ["O", "2i", 0.3371, 0.0931, 0.808], ["O", "2i", 0.4159, 0.6848, 0.6855]], "relaxed_in": "r²SCAN+U (U = 1 eV on Np)", "starting_structure": "a calculated one from the Alexandria database"}, "ground_state": {"method": "r²SCAN+U", "program": "dft", "energy_above_hull_meV_per_atom": 28, "magnetic_order": "ferrimagnetic"}, "notes_on_the_results": {"notes": ["In 10²¹ V/m², Vzz comes out as +21.7 (asymmetry 0.48) at Np1, +55.0 (asymmetry 0.58) at Np2, +40.8 (asymmetry 0.83) at Np3 and −33.8 (asymmetry 0.74) at Np4. That isn't given as a value, since the f shell may be partly filled, and this calculation can't be relied on for which of its orbitals are filled.", "Where the asymmetry is near 1, Vzz's sign and axis say little.", "The remaining notes are on the crystal's structure and ground state.", "The crystal's relaxation began in space group Immm with 17 atoms in the primitive cell, and didn't keep that symmetry.", "The electrons with a U may settle in several states, and this is the lowest that a search found in this cell."]}, "run_times": {"this_property": ["r²SCAN+U single point with electric field gradients (17 atoms, 180 k-points, spin-polarised): 2.0 min on 16 vCPUs (Intel Xeon)."]}}